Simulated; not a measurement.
{"formula": "PtCu5Al2", "space_group": "Pbam", "property": "plasma frequency and Fermi velocity", "method": {"name": "r²SCAN", "program": "The DFT code and BoltzTraP2 26.3.1", "known_error": "In our tests on 28 metals, its plasma frequencies missed the measured ones by 13% in the median and were mostly too high, most of all in the magnets Fe and FeSn, at 1.7 and 2.6 times the measured."}, "notes": ["BoltzTraP2 interpolated the bands from 1190 irreducible k-points. The sums over the Fermi surface are at 300 K, without spin–orbit coupling. The plasma frequency is Drude's, unscreened. All electrons are taken to have one mean free path λ, which isn't calculated. Correlations that make electrons heavier are left out."], "values": {"plasma_frequency_eV": 6.02, "rms_fermi_velocity_1e5_m_per_s": 7.33, "resistivity_times_mean_free_path_1e-16_ohm_m2": 10.6, "lowest_plasma_frequency_eV": 5.69, "highest_plasma_frequency_eV": 6.26, "resistivity_times_mean_free_path_along_best_axis_1e-16_ohm_m2": 10.1, "resistivity_times_mean_free_path_along_worst_axis_1e-16_ohm_m2": 11.2}, "structure": {"cell": {"a": 5.235, "b": 10.505, "c": 3.66}, "sites": [["Pt", "2a", 0, 0, 0], ["Cu", "2c", 0, 0.5, 0], ["Cu", "4g", 0.0108, 0.2543, 0], ["Cu", "4h", 0.2337, 0.6325, 0.5], ["Al", "4h", 0.2395, 0.877, 0.5]], "relaxed_in": "r²SCAN", "starting_structure": "a calculated one from the Alexandria database"}, "ground_state": {"method": "r²SCAN", "program": "dft", "energy_above_hull_meV_per_atom": 49, "magnetic_order": "none"}, "notes_on_the_results": {"notes": ["The plasma frequency is 6.26 eV along c, 6.12 along b and 5.69 along a, with a root mean square of 6.02. On their own k-mesh, these sums have 0.33 states per eV and atom at the Fermi level.", "The resistivity times λ is 10.1 × 10⁻¹⁶ Ω m² along c, 10.6 along b and 11.2 along a, with a harmonic mean of 10.6."]}, "run_times": {"this_property": ["r²SCAN single point with band energies, 8 runs (16 atoms, 216 k-points): from 12 s (bands at 80 k-points) to 34 s (bands at 320 k-points) on 16 vCPUs, summing to 3.4 min.", "BoltzTraP2, band interpolation and Boltzmann transport, 4 runs (16 atoms, 8 bands): from 8 s (80 irreducible k-points) to 13 s (1,190 irreducible k-points) on 4 vCPUs (AMD EPYC), summing to 41 s.", "Together these used 57 vCPU-minutes."]}}